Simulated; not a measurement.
{"formula": "AgInO2", "space_group": "R-3m", "property": "Seebeck coefficient against doping and temperature", "of": {"carriers": "holes"}, "method": {"name": "Boltzmann equation at a constant relaxation time, on HSE06's bands with spin–orbit coupling, as our own script fitted them to its levels and r²SCAN's", "program": "The DFT code and BoltzTraP2 26.3.1", "known_error": "In our tests on 16 doped crystals with gaps under 1 eV in r²SCAN, it missed 66 measured coefficients by 20 μV/K in the median, and nine in ten by under 70."}, "notes": ["BoltzTraP2 interpolated the bands from 508 k-points that symmetry leaves distinct, and misses further points near the edges by about 1 meV.", "Each mass is that of one parabolic band with as many holes and the same conductivity or Seebeck coefficient.", "The values without an axis are for grains of all orientations side by side.", "While one sign of carrier conducts, the coefficient depends on how the relaxation time changes with energy, and not on its length. The second set of values has scattering in proportion to the density of states, which in doped crystals missed measurements by more, nearly always falling short, and sometimes had the wrong sign.", "Doping only moves the Fermi level in the static crystal's bands, which is crude at 10²¹ per cm³. Phonon drag and polarons are left out, and whether the crystal can be so doped or so heated isn't calculated.", "The remaining notes are on the crystal's structure and ground state.", "r²SCAN puts Cu's and Ag's filled d levels too high, so such a compound's gap is typically 0.8 to 1.5 eV too narrow, and can close."], "caution": "Some of these results are doubtful; see the notes after them.", "structure": {"cell": {"a": 3.284, "c": 18.951}, "sites": [["Ag", "3a", 0, 0, 0], ["In", "3b", 0, 0, 0.5], ["O", "6c", 0, 0, 0.11]], "relaxed_in": "r²SCAN", "starting_structure": "a measured one from the Crystallography Open Database"}, "values": {"net_doping_per_cm3": [1e+18, 1e+19, 1e+20, 1e+21], "seebeck_coefficient_microvolt_per_K": {"300 K": [735, 537, 338, 144], "600 K": [792, 594, 395, 197], "900 K": [821, 623, 425, 225]}, "seebeck_coefficient_with_scattering_by_density_of_states_microvolt_per_K": {"300 K": [724, 525, 329, 146], "600 K": [796, 598, 400, 204], "900 K": [810, 634, 436, 238]}, "seebeck_coefficient_by_axis_microvolt_per_K": {"a": {"300 K": [737, 538, 340, 146], "600 K": [796, 597, 399, 201], "900 K": [826, 628, 430, 231]}, "c": {"300 K": [730, 531, 333, 138], "600 K": [780, 582, 383, 184], "900 K": [803, 606, 407, 206]}}, "conductivity_over_relaxation_time_1e18_per_ohm_m_s": {"300 K": [0.022, 0.22, 2.2, 22], "600 K": [0.021, 0.21, 2.1, 21], "900 K": [0.02, 0.2, 2.0, 20]}, "conductivity_over_relaxation_time_by_axis_1e18_per_ohm_m_s": {"a": {"300 K": [0.025, 0.25, 2.5, 24], "600 K": [0.024, 0.24, 2.4, 24], "900 K": [0.023, 0.23, 2.3, 23]}, "c": {"300 K": [0.018, 0.18, 1.8, 17], "600 K": [0.016, 0.16, 1.5, 15], "900 K": [0.014, 0.14, 1.4, 13]}}, "undoped_seebeck_coefficient_microvolt_per_K": {"900 K": -483}, "undoped_seebeck_coefficient_with_scattering_by_density_of_states_microvolt_per_K": {"900 K": -858}, "undoped_seebeck_coefficient_by_axis_microvolt_per_K": {"a": {"900 K": -382}, "c": {"900 K": -651}}, "undoped_conductivity_over_relaxation_time_1e18_per_ohm_m_s": {"900 K": 0.00073}, "undoped_conductivity_over_relaxation_time_by_axis_1e18_per_ohm_m_s": {"a": {"900 K": 0.00068}, "c": {"900 K": 0.00081}}, "undoped_carriers_of_each_sign_per_cm3": {"900 K": 7300000000000000.0}, "fermi_level_below_the_valence_band_top_eV": {"300 K": [-0.16, -0.1, -0.04, 0.03], "600 K": [-0.37, -0.25, -0.13, 0.01], "900 K": [-0.59, -0.41, -0.23, -0.04]}, "conductivity_mass_in_electron_masses": {"300 K": [1.3, 1.3, 1.3, 1.3], "600 K": [1.3, 1.3, 1.3, 1.4], "900 K": [1.4, 1.4, 1.4, 1.4]}, "seebeck_mass_in_electron_masses": {"300 K": [6.5, 6.5, 6.4, 5.8], "600 K": [5.0, 5.0, 5.0, 4.7], "900 K": [4.2, 4.2, 4.2, 4.0]}, "highest_power_factor_over_relaxation_time_1e10_W_per_m_K2_s": {"300 K": 46, "600 K": 80, "900 K": 100}, "doping_at_that_power_factor_per_cm3": {"300 K": 7e+20, "600 K": 1e+21, "900 K": 1e+21}, "seebeck_coefficient_at_that_power_factor_microvolt_per_K": {"300 K": 169, "600 K": 197, "900 K": 225}, "gap_of_these_bands_eV": 1.61}, "ground_state": {"method": "r²SCAN", "program": "dft", "energy_above_hull_meV_per_atom": 0, "magnetic_order": "none"}, "notes_on_the_results": {"notes": ["The bands are r²SCAN's, corrected by a fit to HSE06's own levels at 64 k-points. Near the edges the fit misses a point that is left out of it by about 1 meV, on average.", "The bands have a gap of 1.61 eV, against a gap of 0.72 eV in r²SCAN with spin–orbit coupling.", "Within 0.3 eV of their top, the valence bands have maxima at the zone-boundary point k = (0, 0.5, 1) (3 valleys). Here k is in the reciprocal axes of the conventional cell. Valleys with a barrier of under 15 meV between them count as one.", "At 900 K and light doping, the undoped crystal's own electrons and holes shrink the second set's values, which then hang on the gap.", "The undoped values hang on the gap, and the coefficient above all on the assumption that electrons and holes have the same relaxation time. At 900 K they hold only for a perfect crystal, since a real one's defects can outnumber so few carriers. At 900 K the coefficient can be tens of μV/K off, since the sums count no state over 18 kT from the Fermi level. At 300 and 600 K the gap is too wide for the sums to give them.", "The highest power factor is sought among the dopings of 10¹⁷ to 10²¹ per cm³ that give the coefficient the carriers' own sign, and leave the Fermi level within 0.5 eV of the gap. At 600 and 900 K it is still rising at one of those limits."]}, "run_times": {"this_property": ["r²SCAN+SOC single point with band energies, 3 runs (4 atoms, 432 k-points): from 11 s (bands at 28 k-points) to 17 s (bands at 80 k-points) on 4 vCPUs, summing to 44 s.", "r²SCAN+SOC single point with band energies, 2 runs (4 atoms, 432 k-points): 14 s (bands at 223 k-points) and 15 s (bands at 229 k-points) on 16 vCPUs (AMD EPYC).", "Gaussian-process model of a hybrid's correction to the bands, 3 runs: 1 to 2 s each on 4 vCPUs (AMD EPYC), summing to 5 s.", "HSE06+SOC single point with band energies, 2 runs (4 atoms, 196 k-points, light settings): 3.1 min (bands at 16 k-points) and 4.0 min (bands at 20 k-points) on 16 vCPUs (AMD EPYC).", "BoltzTraP2, band interpolation and Boltzmann transport (4 atoms, 3 bands, 508 irreducible k-points): 7 s on 4 vCPUs (AMD EPYC).", "BoltzTraP2, band interpolation and search for valleys (4 atoms, 3 bands, 508 irreducible k-points): 6 s on 4 vCPUs (AMD EPYC).", "Together these used 2.1 vCPU-hours."]}}